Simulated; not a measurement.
{"formula": "ScV0.5P0.5O4", "space_group": "I4_1/amd", "property": "random alloy", "of": {"alloy": "ScV1-xPxO4", "x": 0.5}, "method": {"name": "r²SCAN on a special quasirandom cell of 96 atoms, at 0 K and without the entropy of mixing; the gap is HSE06's without spin–orbit coupling, self-consistent on one k-point, plus what a dense mesh adds in the end members, and with degenerate band edges averaged", "program": "The DFT code, and icet 4.0 for the arrangement", "known_error": "In our tests on 35 oxides of early transition metals to which it gave over 4 eV, HSE06's gap was always wider than the measured one, mostly an edge of absorption, by 1.0 eV on average; in 15 alloys, mostly of tetrahedral semiconductors, its bowing was 0.2 eV off on average."}, "notes": ["A point with no name holds a band edge of an end member, and in the alloy may lie on a valley's slope.", "In our tests two codes' mixing energies differed by up to 1.3 meV per atom, which here would be 0.03 eV in the interaction parameter.", "The distances are means over each shared site's 4 nearest atoms.", "Our list of phases has no other structure of this formula, so none was compared.", "Coordinates of k are in the reciprocal axes of the conventional cell."], "caution": "Some of these results are doubtful; see the notes after them.", "structure": {"origin_choice": 2, "cell": {"a": 6.684, "c": 5.96}, "sites": [["Sc", "4a", 0, 0.75, 0.125], [{"V": 0.5, "P": 0.5}, "4b", 0, 0.25, 0.375], ["O", "16h", 0, 0.0636, 0.2015]], "relaxed_in": "r²SCAN", "starting_structure": "one between the relaxed ScVO4 and ScPO4, both begun in the structure of ScVO4, which is a measured one from the Crystallography Open Database"}, "values": {"band_gap_eV": 4.54, "band_gap_with_spin_orbit_eV": 4.54, "gap_type": null, "valence_top_at": "Γ", "conduction_bottom_at": "Γ", "gaps_to_the_conduction_edge_at_other_points_eV": {"near k = (0, 0, 0.16)": 4.61, "zone-boundary point k = (0.5, 0.5, 0)": 5.05, "near k = (0.57, 0.43, 0.43)": 5.07}, "bowing_at_this_x_eV": 4.15, "end_members_gaps_in_this_structure_eV": {"ScVO4": 4.16, "ScPO4": 6.7}, "mixing_energy_meV_per_atom": 4.3, "interaction_parameter_eV_per_shared_site": 0.104, "formation_energy_eV_per_atom": -3.147, "density_g_per_cm3": 3.74, "volume_Å3_per_atom": 11.09, "volume_above_vegards_law_percent": 0.0, "mean_nearest_neighbour_distances_Å": {"V–O": 1.7, "P–O": 1.54}}, "measured": ["Measured on undoped ScV0.5P0.5O4 (alloy, I41/amd): band gap 3.46 eV (295 K, diffuse reflectance)."], "ground_state": {"method": "r²SCAN", "program": "dft", "energy_above_hull_meV_per_atom": 4}, "notes_on_the_results": {"notes": ["The direct and indirect gaps are too close to tell which is the smaller.", "The bowing is of the gap at Γ, which is 4.16 eV in ScVO4 and 6.99 in ScPO4.", "The structure is the supercell's average, in ScVO4's symmetry, and the atoms lie up to 0.14 Å from its sites. A learned potential took the relaxation's first steps, and DFT finished it.", "The formation energy is relative to hcp Sc (ferromagnetic in r²SCAN, unlike the real metal; the moments lower it by about 40 meV per atom), black P (measured enthalpies start from red P or else from white P, which lies higher), bcc V and O₂ molecules."]}, "run_times": {"this_property": ["r²SCAN single point, 6 runs (12 atoms): from 3 s (4×4×4 k-mesh) to 18 s (4×4×4 k-mesh, spin-polarised) on 4 vCPUs (AMD EPYC), summing to 40 s.", "r²SCAN relaxation, 2 runs (12 atoms): 12 s (72 k-points, 7 steps) and 29 s (4×4×4 k-mesh, 5 steps) on 4 vCPUs.", "r²SCAN relaxation (96 atoms, 2×2×2 k-mesh, 4 steps): 2.5 min on 16 vCPUs (AMD EPYC).", "r²SCAN single point with band energies, 7 runs (12 atoms): from 2 s (2×2×2 k-mesh, bands at 4 k-points) to 7 s (4×4×4 k-mesh, bands at 50 k-points) on 4 vCPUs, summing to 32 s.", "r²SCAN single point with band energies (96 atoms, 1 k-point, bands at 14 k-points): 2.6 min on 16 vCPUs (Intel Xeon).", "The learned potential PET-MAD, first guess at the structure, which DFT may not use (12 atoms): 19 s on 4 vCPUs (Intel Xeon).", "The learned potential PET-MAD, relaxations of the shaken end members, with the choice of their supercell (96 atoms): 44 s on 4 vCPUs (Intel Xeon).", "HSE06 single point with band energies, 4 runs (12 atoms, bands at 4 k-points): from 11 s (2×2×2 k-mesh) to 20 s (45 k-points) on 16 vCPUs (AMD EPYC), summing to 67 s.", "icet and the learned potential PET-MAD, search for a special quasirandom structure, and its relaxation to start DFT from (96 atoms): 40 s on 4 vCPUs (Intel Xeon).", "r²SCAN+SOC single point with band energies, 2 runs (12 atoms, 2×2×2 k-mesh, bands at 4 k-points): 10 to 11 s each on 4 vCPUs (AMD EPYC).", "HSE06 single point with unfolded bands (96 atoms, 1 k-point, bands at 4 k-points): 6.4 min on 16 vCPUs (AMD EPYC).", "Together these used 3.6 vCPU-hours.", "Its runs, timed or not, include those on its pure end members."]}}